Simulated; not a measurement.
{"series": "A free film of monoclinic (P2₁/c) Hf0.5Zr0.5O2 with (001) faces, 8 layers of cations thick, at its crystal's own lattice, with both faces ended alike", "what_changes": "the ending", "about": "These values are gathered from the members' own records, and the series may have further members that aren't given here. A pair of members is compared in the methods that have both. The methods disagree on it if two put it in opposite orders, each by more than any stated margin, and it's otherwise too close to tell if one is within that margin. Signs are counted likewise. A percentage is null where the mean size is within the margin. Agreement between methods doesn't show that they're right.", "quantities": [{"quantity": "the film's gap, in eV", "methods_and_checks": [{"for": ["bare"], "about": "Single points, in VASP unless another code is named, on r²SCAN+rVV10 structures that the learned potential PET-MAD searched, at 0 K with static nuclei. One-shot HSE06 is HSE06's energy and levels on r²SCAN+rVV10's orbitals, without self-consistency. The crystals' ionisation energies in HSE06, one-shot or self-consistent, against 9 from photoemission on oxides and GaN: 7% off on average (our mark is 10%), and 3 are too large in size; the changes between them are 71% off (mark 50%), and 24 of 27 go the right way. This missed our marks. A search with twice the effort, from another seed, found a lower form, by over 0.02 J/m², in 0 of 40 bare films that keep their phase. The largest gain was 0.00 J/m², or 0% of their mean surface energy. The records give the forms so found, but a film with no such start may have missed as much. One-shot gaps are wider than self-consistent ones by 10% in TiO2, 32% in CeO2, and within 5% of them in our other compounds that had both."}, {"for": ["2 × (H2O taken up) on each face"], "about": "Single points, in VASP unless another code is named, on r²SCAN+rVV10 structures that the learned potential PET-MAD searched, at 0 K with static nuclei. One-shot HSE06 is HSE06's energy and levels on r²SCAN+rVV10's orbitals, without self-consistency. The crystals' ionisation energies in HSE06, one-shot or self-consistent, against 9 from photoemission on oxides and GaN: 7% off on average (our mark is 10%), and 3 are too large in size; the changes between them are 71% off (mark 50%), and 24 of 27 go the right way. This missed our marks. A search with twice the effort, from another seed, found a lower form, by over 0.02 J/m², in 3 of 34 films with an ending or moved ions that keep their phase. The largest gain was 0.09 J/m², or 8% of their mean surface energy. The records give the forms so found, but a film with no such start may have missed as much. With hydrogen on the faces, the levels depend on which of several nearly tied arrangements is lowest. In 33 of our first 94 watered films with several forms, those within 0.1 eV of each other differed by over 0.5 eV in the vacuum's step, and by up to 1.9 eV, or 30% of an ionisation energy. One-shot gaps are wider than self-consistent ones by 10% in TiO2, 32% in CeO2, and within 5% of them in our other compounds that had both."}, {"for": ["2 × (O replaced by 2 F) on each face"], "about": "Single points, in VASP unless another code is named, on r²SCAN+rVV10 structures that the learned potential PET-MAD searched, at 0 K with static nuclei. One-shot HSE06 is HSE06's energy and levels on r²SCAN+rVV10's orbitals, without self-consistency. The crystals' ionisation energies in HSE06, one-shot or self-consistent, against 9 from photoemission on oxides and GaN: 7% off on average (our mark is 10%), and 3 are too large in size; the changes between them are 71% off (mark 50%), and 24 of 27 go the right way. This missed our marks. A search with twice the effort, from another seed, found a lower form, by over 0.02 J/m², in 3 of 34 films with an ending or moved ions that keep their phase. The largest gain was 0.09 J/m², or 8% of their mean surface energy. The records give the forms so found, but a film with no such start may have missed as much. One-shot gaps are wider than self-consistent ones by 10% in TiO2, 32% in CeO2, and within 5% of them in our other compounds that had both."}], "members": [{"member": "bare", "r²SCAN+rVV10": 3.8, "one-shot HSE06": 5.01, "HSE06": 4.89}, {"member": "2 × (H2O taken up) on each face", "r²SCAN+rVV10": 4.29, "one-shot HSE06": 5.49, "HSE06": 5.4}, {"member": "2 × (O replaced by 2 F) on each face", "r²SCAN+rVV10": 4.33, "one-shot HSE06": 5.53, "HSE06": 5.44}], "agreement": {"margin": 0.05, "all methods": {"on_each_member's_sign": {"agree": 3, "disagree": 0}, "on_each_pair's_order": {"agree": 2, "disagree": 0, "too_close_to_tell": 1}}, "one-shot HSE06 against r²SCAN+rVV10": {"on_each_member's_sign": {"agree": 3, "disagree": 0}, "on_each_pair's_order": {"agree": 2, "disagree": 0, "too_close_to_tell": 1}, "mean_difference": 1.2, "mean_absolute_difference_as_percent_of_the_mean_size": 29.1, "mean_absolute_difference_in_changes_between_members_as_percent_of_their_mean_size": 1.9}, "HSE06 against r²SCAN+rVV10": {"on_each_member's_sign": {"agree": 3, "disagree": 0}, "on_each_pair's_order": {"agree": 2, "disagree": 0, "too_close_to_tell": 1}, "mean_difference": 1.1, "mean_absolute_difference_as_percent_of_the_mean_size": 26.7, "mean_absolute_difference_in_changes_between_members_as_percent_of_their_mean_size": 3.8}}}, {"quantity": "the crystal's ionisation energy through the film's faces, as their mean, in eV", "methods_and_checks": [{"for": ["bare"], "about": "Single points, in VASP unless another code is named, on r²SCAN+rVV10 structures that the learned potential PET-MAD searched, at 0 K with static nuclei. One-shot HSE06 is HSE06's energy and levels on r²SCAN+rVV10's orbitals, without self-consistency. The crystals' ionisation energies in HSE06, one-shot or self-consistent, against 9 from photoemission on oxides and GaN: 7% off on average (our mark is 10%), and 3 are too large in size; the changes between them are 71% off (mark 50%), and 24 of 27 go the right way. This missed our marks. A search with twice the effort, from another seed, found a lower form, by over 0.02 J/m², in 0 of 40 bare films that keep their phase. The largest gain was 0.00 J/m², or 0% of their mean surface energy. The records give the forms so found, but a film with no such start may have missed as much. One-shot gaps are wider than self-consistent ones by 10% in TiO2, 32% in CeO2, and within 5% of them in our other compounds that had both."}, {"for": ["2 × (H2O taken up) on each face"], "about": "Single points, in VASP unless another code is named, on r²SCAN+rVV10 structures that the learned potential PET-MAD searched, at 0 K with static nuclei. One-shot HSE06 is HSE06's energy and levels on r²SCAN+rVV10's orbitals, without self-consistency. The crystals' ionisation energies in HSE06, one-shot or self-consistent, against 9 from photoemission on oxides and GaN: 7% off on average (our mark is 10%), and 3 are too large in size; the changes between them are 71% off (mark 50%), and 24 of 27 go the right way. This missed our marks. A search with twice the effort, from another seed, found a lower form, by over 0.02 J/m², in 3 of 34 films with an ending or moved ions that keep their phase. The largest gain was 0.09 J/m², or 8% of their mean surface energy. The records give the forms so found, but a film with no such start may have missed as much. With hydrogen on the faces, the levels depend on which of several nearly tied arrangements is lowest. In 33 of our first 94 watered films with several forms, those within 0.1 eV of each other differed by over 0.5 eV in the vacuum's step, and by up to 1.9 eV, or 30% of an ionisation energy. One-shot gaps are wider than self-consistent ones by 10% in TiO2, 32% in CeO2, and within 5% of them in our other compounds that had both."}, {"for": ["2 × (O replaced by 2 F) on each face"], "about": "Single points, in VASP unless another code is named, on r²SCAN+rVV10 structures that the learned potential PET-MAD searched, at 0 K with static nuclei. One-shot HSE06 is HSE06's energy and levels on r²SCAN+rVV10's orbitals, without self-consistency. The crystals' ionisation energies in HSE06, one-shot or self-consistent, against 9 from photoemission on oxides and GaN: 7% off on average (our mark is 10%), and 3 are too large in size; the changes between them are 71% off (mark 50%), and 24 of 27 go the right way. This missed our marks. A search with twice the effort, from another seed, found a lower form, by over 0.02 J/m², in 3 of 34 films with an ending or moved ions that keep their phase. The largest gain was 0.09 J/m², or 8% of their mean surface energy. The records give the forms so found, but a film with no such start may have missed as much. One-shot gaps are wider than self-consistent ones by 10% in TiO2, 32% in CeO2, and within 5% of them in our other compounds that had both."}], "members": [{"member": "bare", "r²SCAN+rVV10": 7.66, "one-shot HSE06": 8.4, "HSE06": 8.38}, {"member": "2 × (H2O taken up) on each face", "r²SCAN+rVV10": 6.33, "one-shot HSE06": 7.06, "HSE06": 7.03}, {"member": "2 × (O replaced by 2 F) on each face", "r²SCAN+rVV10": 9.42, "one-shot HSE06": 10.16, "HSE06": 10.27}], "agreement": {"margin": 0.05, "all methods": {"on_each_member's_sign": {"agree": 3, "disagree": 0}, "on_each_pair's_order": {"agree": 3, "disagree": 0}}, "one-shot HSE06 against r²SCAN+rVV10": {"on_each_member's_sign": {"agree": 3, "disagree": 0}, "on_each_pair's_order": {"agree": 3, "disagree": 0}, "mean_difference": 0.737, "mean_absolute_difference_as_percent_of_the_mean_size": 9.4, "mean_absolute_difference_in_changes_between_members_as_percent_of_their_mean_size": 0.3}, "HSE06 against r²SCAN+rVV10": {"on_each_member's_sign": {"agree": 3, "disagree": 0}, "on_each_pair's_order": {"agree": 3, "disagree": 0}, "mean_difference": 0.757, "mean_absolute_difference_as_percent_of_the_mean_size": 9.7, "mean_absolute_difference_in_changes_between_members_as_percent_of_their_mean_size": 4.9}}}, {"quantity": "the mean surface stress, in N/m", "methods_and_checks": [{"for": ["bare"], "about": "Single points, in VASP unless another code is named, on r²SCAN+rVV10 structures that the learned potential PET-MAD searched, at 0 K with static nuclei. One-shot HSE06 is HSE06's energy and levels on r²SCAN+rVV10's orbitals, without self-consistency. It hasn't been checked against measurements. A search with twice the effort, from another seed, found a lower form, by over 0.02 J/m², in 0 of 40 bare films that keep their phase. The largest gain was 0.00 J/m², or 0% of their mean surface energy. The records give the forms so found, but a film with no such start may have missed as much."}, {"for": ["2 × (H2O taken up) on each face", "2 × (O replaced by 2 F) on each face"], "about": "Single points, in VASP unless another code is named, on r²SCAN+rVV10 structures that the learned potential PET-MAD searched, at 0 K with static nuclei. One-shot HSE06 is HSE06's energy and levels on r²SCAN+rVV10's orbitals, without self-consistency. It hasn't been checked against measurements. A search with twice the effort, from another seed, found a lower form, by over 0.02 J/m², in 3 of 34 films with an ending or moved ions that keep their phase. The largest gain was 0.09 J/m², or 8% of their mean surface energy. The records give the forms so found, but a film with no such start may have missed as much."}], "members": [{"member": "bare", "r²SCAN+rVV10": 3.56}, {"member": "2 × (H2O taken up) on each face", "r²SCAN+rVV10": 0.67}, {"member": "2 × (O replaced by 2 F) on each face", "r²SCAN+rVV10": -0.6}]}]}